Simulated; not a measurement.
{"formula": "Yb(OH)2Cl", "space_group": "Pnma", "property": "orbital make-up of the electronic states", "method": {"name": "r²SCAN+rVV10, with Löwdin's projections of the states", "program": "our DFT code", "known_error": "In our tests on 61 crystals, our DFT code and VASP agreed within 0.05 eV on a centre and 1 point on a share nine times in ten, but another choice of orbitals often changes a share by 10 to 60% of itself, and typically moves a centre by 0.1 eV, or by 0.3 for an early metal's d and 0.7 for a metal's p."}, "notes": ["Our DFT code projects the states on free atoms' orbitals, made orthogonal by Löwdin's method, and our own script averages over energy, so counts and shares are approximate.", "A shell's centre is the mean energy of the middle 80% of its filled states, over all its element's atoms, and its marks are the means around their 10% and 90% points. Its count includes its share of the bonds, so a formally empty shell has one too.", "What a shell has below the lowest energy that is counted, as in the 2s bands of N, O and F, is left out, so its count can be short.", "Energies are from the valence-band top, and states are counted down to −12 eV. A shell may have gaps between its marks, so its centre is a mean and needn't be a level. Weight in a distant band can pull a mark far out, and the centre too.", "The shares of the highest filled and the lowest empty state are means over any states that are degenerate with them. Those within 0.3 eV can differ, since a flatter band nearby can outweigh that state.", "The rest of the states lies in shells that aren't named, such as most elements' outer s, or in no orbital, as between the atoms. Most metals' empty p shells aren't projected on, so their neighbours' counts and shares take in part of that weight.", "The d shell of Yb is wide enough to take in part of the neighbours' states, so its weight in the filled states can be too high.", "These states are calculated without spin–orbit coupling, which would split Yb 4f.", "The remaining notes are on the crystal's structure and ground state.", "r²SCAN binds trivalent Yb too weakly, by about 0.6 eV for each Yb atom beyond its usual error, and divalent YbCl₂ by 0.4, in our tests against measurement. It also puts Yb's filled 4f levels too high, which narrows the gap of a compound of divalent Yb or closes it.", "Beside the open 4f shell of trivalent Ce, Eu or Yb, the gap in r²SCAN+rVV10 usually opens at the 4f levels, and was 4 to 8 times too narrow in our tests on five oxides.", "r²SCAN+rVV10 can choose the wrong magnetic order, or give one to a crystal that really has none."], "caution": "The crystal's structure or ground state is in some doubt; see the notes after the results.", "values": {"filled_shells": {"Yb 5d": {"electrons_per_atom": 1.2, "centre_eV": -3.11, "lower_mark_eV": -6.0, "upper_mark_eV": -1.1}, "Yb 4f": {"electrons_per_atom": 13.0, "centre_eV": -1.51, "lower_mark_eV": -2.6, "upper_mark_eV": -0.5}, "O 2p": {"electrons_per_atom": 5.0, "centre_eV": -3.05, "lower_mark_eV": -6.0, "upper_mark_eV": -0.9}, "H 1s": {"electrons_per_atom": 0.3, "centre_eV": -5.7, "lower_mark_eV": -6.4, "upper_mark_eV": -3.6}, "Cl 3p": {"electrons_per_atom": 5.5, "centre_eV": -1.45, "lower_mark_eV": -3.0, "upper_mark_eV": -0.4}}, "shares_within_0.3_eV_of_the_valence_band_top_percent": {"Cl 3p": 52, "O 2p": 25, "Yb 4f": 21, "Yb 5d": 1, "the rest": 1}, "shares_within_0.3_eV_of_the_conduction_band_bottom_percent": {"Yb 4f": 92, "O 2p": 6, "Cl 3p": 1, "Yb 5d": 1, "the rest": 1}, "shares_of_the_highest_filled_state_percent": {"Cl 3p": 66, "O 2p": 27, "Yb 4f": 5, "Yb 5d": 1, "the rest": 1}, "shares_of_the_lowest_empty_state_percent": {"Yb 4f": 92, "O 2p": 5, "Cl 3p": 2, "Yb 5d": 1}}, "structure": {"cell": {"a": 12.559, "b": 3.53, "c": 6.111}, "sites": [["Yb", "4c", 0.0546, 0.25, 0.2485], ["O", "4c", 0.0453, 0.25, 0.6322], ["O", "4c", 0.4185, 0.25, 0.4986], ["H", "4c", 0.1165, 0.25, 0.6937], ["H", "4c", 0.3453, 0.25, 0.4484], ["Cl", "4c", 0.2869, 0.25, 0.8946]], "relaxed_in": "r²SCAN+rVV10", "starting_structure": "a measured one from the Crystallography Open Database"}, "ground_state": {"method": "r²SCAN+rVV10", "program": "our DFT code", "energy_above_hull_meV_per_atom": 0, "magnetic_order": "antiferromagnetic", "kind_of_order_is_decided_in_this_method": false}, "notes_on_the_results": {"notes": ["The remaining notes are on the crystal's structure and ground state.", "The magnetic order is undecided, since the lowest states are too close to rank with confidence.", "The gap depends on the order: in r²SCAN+rVV10 and on the same k-points, another state, with a net moment of 0.5 μB per formula unit, has a gap that is 0.07 eV narrower."]}, "run_times": {"this_property": ["Our DFT code, r²SCAN+rVV10 single point with density of states (24 atoms, 120 k-points, 720-point k-mesh for the density of states, spin-polarised): 2.9 min on 16 vCPUs (AMD EPYC)."]}}